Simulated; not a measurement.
{"material": "amorphous Si₆₃Al₁₅Sr₁₂Li₁₀ oxide", "nominal_atomic_percent": {"Al": 5.65, "Li": 3.77, "O": 62.34, "Si": 23.73, "Sr": 4.52}, "how_its_cells_were_made": "The learned potential PET-MAD-S 1.6 cooled 6 melts of about 101 atoms (starting temperature 4200 to 4500 K) at 120 K/ps, with its pressure corrected to DFT's, to 45% of their starting temperature, and then to 300 K in a few ps. VASP, in r²SCAN+rVV10 without spin, then relaxed each glass's atoms and volume at 0 K. Springs kept the hot anions from pairing. So fast a quench leaves more disorder than a real glass has, and the composition may really crystallise or unmix.", "cell": "Number 1 of 6. One cell's values scatter about the glass's.", "atoms_in_the_cell": {"Al": 6, "Li": 4, "O": 63, "Si": 24, "Sr": 4}, "structure": {"method": "A learned potential's quench, last relaxed in r²SCAN+rVV10 by our DFT code.", "cubic_cell_side_angstrom": 11.57, "positions_angstrom": {"Al": [[1.18, 0.77, 0.48], [2.99, 4.51, 10.75], [9.72, 8.17, 6.97], [10.03, 0.93, 4.01], [6.1, 8.08, 4.47], [2.56, 4.7, 7.23]], "Li": [[6.56, 3.78, 1.9], [0.3, 2.5, 5.92], [9.84, 9.27, 3.76], [2.25, 10.31, 10.75]], "O": [[8.98, 2.02, 0.03], [0.08, 1.81, 11.28], [2.62, 0.16, 4.2], [3.98, 5.85, 11.27], [3.37, 4.38, 8.96], [8.95, 9.67, 7.03], [9.34, 3.81, 2.69], [2.3, 5.91, 4.3], [9.52, 8.81, 10.68], [9.67, 0.81, 2.33], [4.89, 10.88, 4.74], [5.15, 11.19, 7.35], [1.24, 4.22, 6.08], [0.0, 4.64, 3.78], [0.19, 6.58, 5.63], [10.46, 3.95, 10.51], [9.65, 6.36, 3.12], [0.29, 8.45, 9.68], [0.17, 1.26, 4.4], [2.61, 0.53, 11.06], [7.96, 8.62, 1.16], [2.07, 9.95, 8.6], [9.99, 1.65, 9.25], [9.18, 2.22, 4.8], [7.15, 6.67, 4.29], [1.55, 1.23, 2.09], [0.1, 8.66, 7.14], [5.2, 0.97, 11.35], [3.47, 3.01, 11.42], [5.86, 3.19, 8.19], [2.4, 8.0, 5.97], [5.25, 5.11, 1.99], [10.31, 9.29, 1.71], [5.68, 7.52, 0.81], [3.41, 3.02, 6.95], [3.93, 1.73, 9.17], [1.62, 6.34, 7.85], [3.77, 5.7, 6.38], [3.06, 8.94, 0.08], [5.91, 10.2, 0.73], [8.85, 11.0, 0.25], [4.65, 0.36, 2.34], [9.4, 0.62, 7.11], [1.35, 5.08, 10.81], [7.25, 11.45, 5.98], [9.74, 7.34, 8.47], [8.78, 4.82, 5.06], [11.06, 10.81, 8.66], [4.57, 7.26, 4.48], [9.33, 7.54, 5.42], [9.56, 10.93, 4.73], [11.2, 5.03, 1.26], [0.64, 10.66, 0.45], [6.98, 3.36, 3.69], [3.4, 9.66, 2.71], [6.23, 9.02, 3.04], [0.46, 1.34, 7.4], [1.21, 8.46, 1.89], [3.42, 7.08, 1.95], [0.44, 10.61, 3.13], [10.67, 6.47, 10.82], [6.22, 9.02, 5.93], [7.11, 0.92, 1.52]], "Si": [[3.93, 10.99, 3.46], [1.09, 7.37, 6.72], [10.3, 2.35, 10.69], [4.3, 3.11, 8.3], [0.3, 9.77, 1.74], [11.37, 5.09, 11.23], [0.92, 5.29, 4.91], [10.38, 7.71, 9.88], [6.39, 8.81, 1.47], [2.83, 8.55, 1.61], [8.72, 6.36, 4.5], [10.73, 0.76, 8.09], [10.44, 4.99, 2.66], [3.79, 1.57, 10.8], [3.3, 6.8, 5.28], [0.53, 9.6, 8.54], [9.17, 9.44, 0.53], [5.83, 10.57, 6.04], [8.51, 3.48, 4.09], [8.69, 0.82, 1.09], [8.81, 10.99, 6.16], [5.71, 0.19, 1.12], [1.2, 0.48, 3.44], [4.62, 6.31, 1.15]], "Sr": [[2.82, 7.51, 9.79], [5.3, 4.78, 4.41], [6.96, 1.13, 8.28], [2.81, 0.42, 7.15]]}}, "density": {"method": "The volume that VASP's r²SCAN+rVV10 gave after the learned potential's quench.", "known_error": "It was 4% from the measured density (root mean square) in 45 oxide glasses and dense films.", "g_per_cm3": 2.38}, "thermal_conductivity": {"method": "Calculated by the harmonic theory of Allen and Feldman, in r²SCAN+rVV10 without spin, by our plane-wave PAW DFT code. That relaxed the cell's atoms again at its volume, to 0.003 eV/Å, and found its force constants by perturbation theory, at 500 eV and Γ. They were interpolated to 4×4×4 wavevectors, with the long-ranged forces of the Born charges. A mode's diffusivity sums its couplings to the others by the heat flux, and we gave that sum's delta function a Gaussian's standard deviation of 1.4 meV, which is four spacings of the lower half of the modes. The modes have Bose–Einstein statistics, and the structure is frozen at every temperature. Anharmonicity, the long free paths of sound waves, any electrons' heat and a film's interfaces are left out.", "known_error": "It usually reads low, and it failed its check on films. For about 55 bulk oxide glasses at room temperature, it gave a median 0.8 of the measured value, and 0.65 to 1.1 for eight in ten. About a quarter of those were measured as diffusivities, which we multiplied by our own heat capacities. For 19 oxide and nitride films the median was 0.8 too, but that range was 0.5 to 1.6, and it predicted the changes between one laboratory's films no better than assuming none. In–Zn and In–Ga–Zn oxides read 0.45 to 0.75, and no oxide of Hf or Zr could be checked. Other temperatures are nearly unchecked, and the cold values can be much lower still, as Si₃N₄'s was at 100 K.", "at_300_k_w_per_m_k": 0.79, "along_x_y_and_z_at_300_k_w_per_m_k": [0.869, 0.773, 0.728], "by_temperature_w_per_m_k": {"100 K": 0.417, "150 K": 0.562, "200 K": 0.663, "250 K": 0.736, "300 K": 0.79, "400 K": 0.864, "500 K": 0.91, "600 K": 0.94}}, "dielectric_response": {"method": "Perturbation theory in r²SCAN+rVV10 by our DFT code, on a shifted 2×2×2 mesh, with the ions' part from the harmonic modes at Γ. One soft mode can dominate that part in a cell.", "known_error": "These weren't themselves checked against measurements. In 356 oxide cells both constants were a median 2% above those of a method in VASP, whose static constant erred by about 25% against measured oxides. That one was 1.6 to 1.8 times too high for five of nine films with much La or Zr, and only 0.4 to 0.6 of the four highest measured constants, those of Nb₂O₅, SrTa₂O₆, LaLuO₃ and a bismuth borate.", "electronic_dielectric_constant": 2.2, "static_dielectric_constant": 5.56, "mean_born_charges_e": {"Al": 2.61, "Li": 1.05, "O": -1.63, "Si": 3.04, "Sr": 2.36}}, "run_times": ["r²SCAN+rVV10 relaxation, perturbation theory with a field and Allen–Feldman sums in our DFT code (101 atoms): 505 s on 16 vCPUs (AMD EPYC)."]}